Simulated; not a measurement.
{"formula": "TaW7", "space_group": "Im-3m", "property": "Bader charges", "method": {"name": "r²SCAN, with Bader's analysis of the density", "program": "our DFT code", "known_error": "In our tests on over 100 crystals, our DFT code's and VASP's mean charges of an element differed by 0.01 e in the median, and by about 0.3 e at most, in perchlorates, where our DFT code's match a calculation with all the electrons."}, "notes": ["Sites are numbered by element in the order of the structure's list, and are given only where an element's atoms differ by 0.05 e or more.", "A Bader charge is not an oxidation state: in a salt it's usually smaller, and in an alloy it also counts how the atoms share the space.", "Our own script averages the atoms' charges, and gives any maximum of the density on a bond between two like atoms of a non-metal or metalloid to those atoms.", "Electrons between the atoms, as in an electride, count as an atom's unless the density has a maximum there.", "The values leave out spin–orbit coupling."], "values": {"mean_charges_e": {"Ta": 0.85, "W": -0.12}, "charges_of_unlike_sites_e": {"W1": -0.06, "W2": -0.17}, "mean_basin_volumes_Å3": {"Ta": 13.6, "W": 16.4}}, "structure": {"cell": {"a": 6.361}, "sites": [["Ta", "2a", 0, 0, 0], ["W", "6b", 0, 0.5, 0.5], ["W", "8c", 0.25, 0.25, 0.25]], "relaxed_in": "r²SCAN", "starting_structure": "an ordered model of a disordered alloy, made by putting other elements into a structure from the Materials Project or the Crystallography Open Database and relaxing it with the learned potential PET-OMat"}, "ground_state": {"method": "r²SCAN", "program": "our DFT code", "energy_above_hull_meV_per_atom": 2, "magnetic_order": "none"}, "run_times": {"this_property": ["Our DFT code, r²SCAN single point with Bader charges (8 atoms, 9×9×9 k-mesh): 32 s on 4 vCPUs (AMD EPYC)."]}}